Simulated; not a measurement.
{"material": "amorphous Mg₀.₇Si₀.₃O₁.₃ on 4H-SiC", "family": "amorphous insulators on GaN and silicon carbide", "design": {"channel": "4H-SiC", "host": "Mg", "guest": "Si", "share": 0.3, "nitrogen": 0}, "what": "one periodic stack of amorphous Mg₀.₇Si₀.₃O₁.₃ and 4H-SiC(0001), with two interfaces", "formula": "Mg35C120H24O77Si135", "method": "Quenched from the melt with the learned potential PET-MAD, and partly relaxed in r²SCAN with the channel's inner planes held. The barriers use this stack's line-up, HSE06 edges for the channel, and dielectric-dependent PBE0 edges for the vibrating glass. The channel is two mirrored halves, whose backs are capped with hydrogen and face each other across a gap.", "check_against_measurements": {"summary": "Barriers for holes were compared with 18 photoemission values from three groups, mostly of simple oxides on GaN. A change of insulator within one group's values was 0.63 eV off, against 1.03 eV for predicting no change, but among the metal oxides alone it was hardly better than predicting no change. Barriers for electrons failed the same check (1.6 eV off, no better than no change), and oxynitrides, the interface's own dipole and the other properties are unchecked.", "properties": {"barrier for holes": {"bar": "missed, with an error in a change of 0.63 eV, where 0.5 was allowed and predicting no change gives 1.03", "least_change_taken_as_resolved": "0.65 eV"}}, "failed": {"barrier for electrons": "an error in a change of 1.63 eV, against a bar of 0.50 and 1.60 for predicting no change"}}, "known_limit": "Against 12 measured cases on GaN and SiC, ten of this method's conduction edges were within about 0.8 eV, as often high as low. MgO's was about 3 eV too low, and that of an oxide of Al and Ti 1.5 eV too high. So a change in the barrier for electrons between insulators was no better than predicting none.", "caveats": ["By our own rule, a cell is partly crystallised if its cations' strongest Bragg peak is over half a perfect crystal's. Glassy ones have 0.15 to 0.4 of it, and some lie between.", "The hybrid's gaps of these glasses can miss those of real films by about 2 eV either way. Silica's is 9.9 eV against a measured 8.9 (Afanas'ev and Stesmans, 2000), and MgO's barriers on GaN are 2.3 eV for holes and 0.1 for electrons, against a measured 1.2 and 2.8 (Supardan and colleagues, 2019)."], "why_null": "On GaN, this method put the conduction edge about 3 eV too low for MgO, and 1.5 eV too high for an oxide of Al and Ti, so it gives no barrier for electrons for insulators like those.", "quench_ps": 13.8, "partly_crystallised": false, "strongest_bragg_peak_of_the_cations": 0.178, "barriers_ev": {"electrons": null, "holes": 2.962}, "r2scan_gap_at_one_k_point_ev": 2.568, "largest_force_left_ev_angstrom": 0.113, "structure_from_learned_potential": {"lattice_angstrom": [[9.228, 5.328, 0.0], [-9.228, 5.328, 0.0], [0.0, 0.0, 45.484]], "sites_fractional": [["Si", 0.0032, 0.5061, 0.6035], ["Si", 0.1731, 0.8444, 0.603], ["Si", 0.9981, 0.005, 0.6052], ["Si", 0.1704, 0.3345, 0.6025], ["Si", 0.3324, 0.6691, 0.6036], ["Si", 0.333, 0.1667, 0.6013], ["Si", 0.4968, 0.4981, 0.6026], ["Si", 0.6673, 0.8356, 0.6029], ["Si", 0.5019, 0.0076, 0.6002], ["Si", 0.6694, 0.3404, 0.6028], ["Si", 0.8368, 0.6683, 0.6031], ["Si", 0.8331, 0.1746, 0.6029], ["C", 0.1685, 0.6734, 0.5896], ["C", 0.335, 0.0038, 0.5871], ["C", 0.1656, 0.1662, 0.589], ["C", 0.3337, 0.5038, 0.5888], ["C", 0.5008, 0.8364, 0.5895], ["C", 0.4992, 0.3341, 0.5884], ["C", 0.6673, 0.6683, 0.5895], ["C", 0.8327, 0.0043, 0.59], ["C", 0.6684, 0.1728, 0.5882], ["C", 0.8373, 0.5036, 0.5885], ["C", 0.0024, 0.8393, 0.5905], ["C", 0.0031, 0.3381, 0.5895], ["Si", 0.1667, 0.6678, 0.5476], ["Si", 0.3332, 0.0004, 0.5463], ["Si", 0.1661, 0.1661, 0.5473], ["Si", 0.3333, 0.5007, 0.5473], ["Si", 0.5, 0.8333, 0.5473], ["Si", 0.4999, 0.3334, 0.5471], ["Si", 0.6667, 0.6668, 0.5476], ["Si", 0.8334, 0.0008, 0.5477], ["Si", 0.6672, 0.168, 0.5469], ["Si", 0.8342, 0.5007, 0.5473], ["Si", 0.0005, 0.8346, 0.5479], ["Si", 0.0004, 0.3343, 0.5476], ["C", 0.1667, 0.5, 0.5334], ["C", 0.3333, 0.8333, 0.5334], ["C", 0.1667, 1.0, 0.5334], ["C", 0.3333, 0.3333, 0.5334], ["C", 0.5, 0.6667, 0.5334], ["C", 0.5, 0.1667, 0.5334], ["C", 0.6667, 0.5, 0.5334], ["C", 0.8333, 0.8333, 0.5334], ["C", 0.6667, 1.0, 0.5334], ["C", 0.8333, 0.3333, 0.5334], ["C", 0.0, 0.6667, 0.5334], ["C", 0.0, 0.1667, 0.5334], ["Si", 0.1667, 0.5, 0.4918], ["Si", 0.3333, 0.8333, 0.4918], ["Si", 0.1667, 1.0, 0.4918], ["Si", 0.3333, 0.3333, 0.4918], ["Si", 0.5, 0.6667, 0.4918], ["Si", 0.5, 0.1667, 0.4918], ["Si", 0.6667, 0.5, 0.4918], ["Si", 0.8333, 0.8333, 0.4918], ["Si", 0.6667, 1.0, 0.4918], ["Si", 0.8333, 0.3333, 0.4918], ["Si", 0.0, 0.6667, 0.4918], ["Si", 0.0, 0.1667, 0.4918], ["C", 0.1667, 0.6667, 0.4779], ["C", 0.3333, 0.0, 0.4779], ["C", 0.1667, 0.1667, 0.4779], ["C", 0.3333, 0.5, 0.4779], ["C", 0.5, 0.8333, 0.4779], ["C", 0.5, 0.3333, 0.4779], ["C", 0.6667, 0.6667, 0.4779], ["C", 0.8333, 0.0, 0.4779], ["C", 0.6667, 0.1667, 0.4779], ["C", 0.8333, 0.5, 0.4779], ["C", 0.0, 0.8333, 0.4779], ["C", 0.0, 0.3333, 0.4779], ["Si", 0.1667, 0.6667, 0.4364], ["Si", 0.3333, 0.0, 0.4364], ["Si", 0.1667, 0.1667, 0.4364], ["Si", 0.3333, 0.5, 0.4364], ["Si", 0.5, 0.8333, 0.4364], ["Si", 0.5, 0.3333, 0.4364], ["Si", 0.6667, 0.6667, 0.4364], ["Si", 0.8333, 0.0, 0.4364], ["Si", 0.6667, 0.1667, 0.4364], ["Si", 0.8333, 0.5, 0.4364], ["Si", 0.0, 0.8333, 0.4364], ["Si", 0.0, 0.3333, 0.4364], ["C", 1.0, 0.5, 0.4227], ["C", 0.1667, 0.8333, 0.4227], ["C", 0.0, 0.0, 0.4227], ["C", 0.1667, 0.3333, 0.4227], ["C", 0.3333, 0.6667, 0.4227], ["C", 0.3333, 0.1667, 0.4227], ["C", 0.5, 0.5, 0.4227], ["C", 0.6667, 0.8333, 0.4227], ["C", 0.5, 1.0, 0.4227], ["C", 0.6667, 0.3333, 0.4227], ["C", 0.8333, 0.6667, 0.4227], ["C", 0.8333, 0.1667, 0.4227], ["Si", 1.0, 0.5, 0.3811], ["Si", 0.1667, 0.8333, 0.3811], ["Si", 0.0, 0.0, 0.3811], ["Si", 0.1667, 0.3333, 0.3811], ["Si", 0.3333, 0.6667, 0.3811], ["Si", 0.3333, 0.1667, 0.3811], ["Si", 0.5, 0.5, 0.3811], ["Si", 0.6667, 0.8333, 0.3811], ["Si", 0.5, 1.0, 0.3811], ["Si", 0.6667, 0.3333, 0.3811], ["Si", 0.8333, 0.6667, 0.3811], ["Si", 0.8333, 0.1667, 0.3811], ["C", 0.1667, 0.6667, 0.3672], ["C", 0.3333, 0.0, 0.3672], ["C", 0.1667, 0.1667, 0.3672], ["C", 0.3333, 0.5, 0.3672], ["C", 0.5, 0.8333, 0.3672], ["C", 0.5, 0.3333, 0.3672], ["C", 0.6667, 0.6667, 0.3672], ["C", 0.8333, 0.0, 0.3672], ["C", 0.6667, 0.1667, 0.3672], ["C", 0.8333, 0.5, 0.3672], ["C", 0.0, 0.8333, 0.3672], ["C", 0.0, 0.3333, 0.3672], ["H", 0.1667, 0.6667, 0.3437], ["H", 0.3333, 0.0, 0.3437], ["H", 0.1667, 0.1667, 0.3437], ["H", 0.3333, 0.5, 0.3437], ["H", 0.5, 0.8333, 0.3437], ["H", 0.5, 0.3333, 0.3437], ["H", 0.6667, 0.6667, 0.3437], ["H", 0.8333, 0.0, 0.3437], ["H", 0.6667, 0.1667, 0.3437], ["H", 0.8333, 0.5, 0.3437], ["H", 0.0, 0.8333, 0.3437], ["H", 0.0, 0.3333, 0.3437], ["Si", 0.003, 0.5, 0.0017], ["Si", 0.1704, 0.8374, 0.9975], ["Si", 0.0008, 0.0027, 0.0001], ["Si", 0.1667, 0.3258, 0.0004], ["Si", 0.3346, 0.6625, 0.9994], ["Si", 0.3441, 0.1689, 0.9995], ["Si", 0.5031, 0.4963, 0.9988], ["Si", 0.6682, 0.8316, 0.9997], ["Si", 0.5017, 0.0016, 0.0006], ["Si", 0.6707, 0.3362, 0.0015], ["Si", 0.835, 0.6672, 0.0015], ["Si", 0.8296, 0.1645, 0.9995], ["C", 0.1699, 0.6684, 0.0126], ["C", 0.3337, 0.9983, 0.014], ["C", 0.1703, 0.1641, 0.0137], ["C", 0.3334, 0.496, 0.0127], ["C", 0.5001, 0.8306, 0.0132], ["C", 0.5061, 0.3359, 0.0146], ["C", 0.6677, 0.6657, 0.0138], ["C", 0.8334, 0.9998, 0.0137], ["C", 0.6676, 0.1687, 0.0143], ["C", 0.8374, 0.5015, 0.015], ["C", 0.0026, 0.8356, 0.0124], ["C", 0.0011, 0.3314, 0.0132], ["Si", 0.1679, 0.6678, 0.055], ["Si", 0.3329, 0.9995, 0.0551], ["Si", 0.1674, 0.1662, 0.0553], ["Si", 0.3334, 0.4993, 0.055], ["Si", 0.4997, 0.8325, 0.0551], ["Si", 0.5012, 0.3339, 0.0556], ["Si", 0.6666, 0.6664, 0.0553], ["Si", 0.8331, 0.9998, 0.0553], ["Si", 0.6664, 0.167, 0.0557], ["Si", 0.8336, 0.5001, 0.0561], ["Si", 0.001, 0.8343, 0.055], ["Si", 0.0001, 0.3328, 0.0553], ["C", 0.1667, 0.5, 0.0691], ["C", 0.3333, 0.8333, 0.0691], ["C", 0.1667, 1.0, 0.0691], ["C", 0.3333, 0.3333, 0.0691], ["C", 0.5, 0.6667, 0.0691], ["C", 0.5, 0.1667, 0.0691], ["C", 0.6667, 0.5, 0.0691], ["C", 0.8333, 0.8333, 0.0691], ["C", 0.6667, 1.0, 0.0691], ["C", 0.8333, 0.3333, 0.0691], ["C", 0.0, 0.6667, 0.0691], ["C", 0.0, 0.1667, 0.0691], ["Si", 0.1667, 0.5, 0.1107], ["Si", 0.3333, 0.8333, 0.1107], ["Si", 0.1667, 1.0, 0.1107], ["Si", 0.3333, 0.3333, 0.1107], ["Si", 0.5, 0.6667, 0.1107], ["Si", 0.5, 0.1667, 0.1107], ["Si", 0.6667, 0.5, 0.1107], ["Si", 0.8333, 0.8333, 0.1107], ["Si", 0.6667, 1.0, 0.1107], ["Si", 0.8333, 0.3333, 0.1107], ["Si", 0.0, 0.6667, 0.1107], ["Si", 0.0, 0.1667, 0.1107], ["C", 0.1667, 0.6667, 0.1246], ["C", 0.3333, 0.0, 0.1246], ["C", 0.1667, 0.1667, 0.1246], ["C", 0.3333, 0.5, 0.1246], ["C", 0.5, 0.8333, 0.1246], ["C", 0.5, 0.3333, 0.1246], ["C", 0.6667, 0.6667, 0.1246], ["C", 0.8333, 0.0, 0.1246], ["C", 0.6667, 0.1667, 0.1246], ["C", 0.8333, 0.5, 0.1246], ["C", 0.0, 0.8333, 0.1246], ["C", 0.0, 0.3333, 0.1246], ["Si", 0.1667, 0.6667, 0.1661], ["Si", 0.3333, 0.0, 0.1661], ["Si", 0.1667, 0.1667, 0.1661], ["Si", 0.3333, 0.5, 0.1661], ["Si", 0.5, 0.8333, 0.1661], ["Si", 0.5, 0.3333, 0.1661], ["Si", 0.6667, 0.6667, 0.1661], ["Si", 0.8333, 0.0, 0.1661], ["Si", 0.6667, 0.1667, 0.1661], ["Si", 0.8333, 0.5, 0.1661], ["Si", 0.0, 0.8333, 0.1661], ["Si", 0.0, 0.3333, 0.1661], ["C", 1.0, 0.5, 0.1798], ["C", 0.1667, 0.8333, 0.1798], ["C", 0.0, 0.0, 0.1798], ["C", 0.1667, 0.3333, 0.1798], ["C", 0.3333, 0.6667, 0.1798], ["C", 0.3333, 0.1667, 0.1798], ["C", 0.5, 0.5, 0.1798], ["C", 0.6667, 0.8333, 0.1798], ["C", 0.5, 1.0, 0.1798], ["C", 0.6667, 0.3333, 0.1798], ["C", 0.8333, 0.6667, 0.1798], ["C", 0.8333, 0.1667, 0.1798], ["Si", 1.0, 0.5, 0.2214], ["Si", 0.1667, 0.8333, 0.2214], ["Si", 0.0, 0.0, 0.2214], ["Si", 0.1667, 0.3333, 0.2214], ["Si", 0.3333, 0.6667, 0.2214], ["Si", 0.3333, 0.1667, 0.2214], ["Si", 0.5, 0.5, 0.2214], ["Si", 0.6667, 0.8333, 0.2214], ["Si", 0.5, 1.0, 0.2214], ["Si", 0.6667, 0.3333, 0.2214], ["Si", 0.8333, 0.6667, 0.2214], ["Si", 0.8333, 0.1667, 0.2214], ["C", 0.1667, 0.6667, 0.2353], ["C", 0.3333, 0.0, 0.2353], ["C", 0.1667, 0.1667, 0.2353], ["C", 0.3333, 0.5, 0.2353], ["C", 0.5, 0.8333, 0.2353], ["C", 0.5, 0.3333, 0.2353], ["C", 0.6667, 0.6667, 0.2353], ["C", 0.8333, 0.0, 0.2353], ["C", 0.6667, 0.1667, 0.2353], ["C", 0.8333, 0.5, 0.2353], ["C", 0.0, 0.8333, 0.2353], ["C", 0.0, 0.3333, 0.2353], ["H", 0.1667, 0.6667, 0.2588], ["H", 0.3333, 0.0, 0.2588], ["H", 0.1667, 0.1667, 0.2588], ["H", 0.3333, 0.5, 0.2588], ["H", 0.5, 0.8333, 0.2588], ["H", 0.5, 0.3333, 0.2588], ["H", 0.6667, 0.6667, 0.2588], ["H", 0.8333, 0.0, 0.2588], ["H", 0.6667, 0.1667, 0.2588], ["H", 0.8333, 0.5, 0.2588], ["H", 0.0, 0.8333, 0.2588], ["H", 0.0, 0.3333, 0.2588], ["O", 0.7394, 0.7627, 0.693], ["O", 0.7981, 0.2778, 0.9048], ["O", 0.3707, 0.1844, 0.9654], ["Si", 0.3603, 0.0149, 0.6577], ["O", 0.1599, 0.9645, 0.7977], ["O", 0.3397, 0.9585, 0.7533], ["Mg", 0.5407, 0.2621, 0.7964], ["Si", 0.4084, 0.486, 0.8901], ["O", 0.327, 0.6724, 0.6398], ["Mg", 0.6014, 0.831, 0.8777], ["Mg", 0.1254, 0.2861, 0.881], ["O", 0.5249, 0.0744, 0.7978], ["Mg", 0.1463, 0.6925, 0.7232], ["O", 0.3621, 0.8874, 0.6822], ["O", 0.1889, 0.5912, 0.7545], ["O", 0.1723, 0.5651, 0.6955], ["Mg", 0.4144, 0.2612, 0.9259], ["O", 0.082, 0.4777, 0.9021], ["O", 0.492, 0.0123, 0.6366], ["O", 0.9946, 0.0184, 0.9632], ["Mg", 0.6172, 0.5604, 0.7698], ["O", 0.7035, 0.3592, 0.9637], ["O", 0.5112, 0.5832, 0.7297], ["Mg", 0.6097, 0.9715, 0.8197], ["O", 0.6344, 0.488, 0.689], ["O", 0.333, 0.1494, 0.638], ["O", 0.9827, 0.1624, 0.918], ["O", 0.8677, 0.5362, 0.9171], ["O", 0.5058, 0.4957, 0.9635], ["Mg", 0.3856, 0.3579, 0.7425], ["O", 0.1781, 0.8388, 0.9612], ["Si", 0.7313, 0.7409, 0.8302], ["O", 0.8118, 0.1555, 0.9643], ["O", 0.209, 0.1168, 0.7492], ["O", 0.6285, 0.8082, 0.8358], ["Mg", 0.8286, 0.9485, 0.6716], ["Si", 0.9204, 0.4356, 0.8961], ["Si", 0.8195, 0.2077, 0.6742], ["O", 0.4938, 0.8377, 0.7769], ["O", 0.8347, 0.6621, 0.6388], ["O", 0.6604, 0.8278, 0.6399], ["Mg", 0.1734, 0.4725, 0.9379], ["O", 0.8183, 0.1151, 0.8037], ["Mg", 0.0645, 0.3979, 0.723], ["Mg", 0.3201, 0.4065, 0.8167], ["O", 0.4357, 0.1431, 0.6834], ["O", 0.6692, 0.8253, 0.9636], ["O", 0.0597, 0.8216, 0.7505], ["Mg", 0.9428, 0.7983, 0.7136], ["O", 0.9672, 0.3923, 0.8155], ["Mg", 0.5076, 0.3273, 0.661], ["O", 0.8245, 0.1892, 0.6384], ["Mg", 0.737, 0.4014, 0.7305], ["O", 0.6241, 0.9839, 0.9142], ["Mg", 0.1956, 0.119, 0.8256], ["Mg", 0.3895, 0.642, 0.7599], ["O", 0.7489, 0.7085, 0.7965], ["Mg", 0.8232, 0.1749, 0.7603], ["Si", 0.4935, 0.983, 0.7678], ["Mg", 0.1426, 0.4534, 0.6615], ["Si", 0.1023, 0.147, 0.7263], ["O", 0.4941, 0.4868, 0.6384], ["Mg", 0.1656, 0.7062, 0.6658], ["O", 0.1998, 0.1156, 0.9228], ["Mg", 0.3536, 0.8401, 0.9461], ["O", 0.6748, 0.3542, 0.638], ["Si", 0.9615, 0.9388, 0.8716], ["O", 0.0044, 0.683, 0.6925], ["Mg", 0.6625, 0.6489, 0.6547], ["Mg", 0.5461, 0.0667, 0.7038], ["Mg", 0.4991, 0.8479, 0.6581], ["Si", 0.9593, 0.2327, 0.822], ["Mg", 0.5164, 0.6559, 0.9436], ["O", 0.5069, 0.0062, 0.9653], ["O", 0.9508, 0.6076, 0.8077], ["O", 0.9897, 0.0154, 0.6413], ["Si", 0.8488, 0.5118, 0.9525], ["O", 0.3329, 0.6548, 0.9616], ["O", 0.3228, 0.4504, 0.859], ["O", 0.5084, 0.4094, 0.8928], ["O", 0.9426, 0.2261, 0.8573], ["Si", 0.4958, 0.0072, 0.8956], ["O", 0.4062, 0.4889, 0.7799], ["Mg", 0.9623, 0.7849, 0.7948], ["O", 0.4998, 0.6559, 0.9008], ["O", 0.5643, 0.3561, 0.7577], ["Si", 0.1976, 0.9688, 0.7631], ["O", 0.7695, 0.3124, 0.6902], ["O", 0.5559, 0.991, 0.8633], ["O", 0.1048, 0.0902, 0.8647], ["O", 0.2316, 0.2858, 0.7088], ["O", 0.1512, 0.3036, 0.9636], ["O", 0.2803, 0.3999, 0.9142], ["O", 0.9869, 0.2611, 0.6837], ["O", 0.7001, 0.3679, 0.8257], ["Si", 0.0973, 0.158, 0.9406], ["Si", 0.6554, 0.6133, 0.7123], ["Mg", 0.8078, 0.1179, 0.8874], ["O", 0.9903, 0.5007, 0.9643], ["Mg", 0.1268, 0.178, 0.6673], ["O", 0.7032, 0.0377, 0.6839], ["O", 0.0143, 0.5176, 0.64], ["O", 0.0152, 0.013, 0.7031], ["O", 0.9066, 0.8564, 0.8386], ["O", 0.8409, 0.649, 0.9652], ["Mg", 0.1662, 0.9175, 0.9195], ["Mg", 0.8342, 0.6387, 0.8832], ["Mg", 0.7977, 0.9943, 0.9402], ["O", 0.511, 0.1552, 0.9083], ["O", 0.6906, 0.6069, 0.8529], ["O", 0.114, 0.2492, 0.8132], ["O", 0.401, 0.2746, 0.8235], ["O", 0.9931, 0.8319, 0.8924], ["O", 0.7724, 0.6224, 0.7366], ["O", 0.619, 0.0785, 0.7437], ["Mg", 0.0226, 0.5144, 0.7785], ["O", 0.902, 0.5052, 0.8643], ["O", 0.2044, 0.875, 0.6398], ["Si", 0.8721, 0.4664, 0.8284], ["O", 0.1813, 0.3298, 0.638], ["Mg", 0.5568, 0.3865, 0.852], ["Mg", 0.6585, 0.1709, 0.9399], ["Mg", 0.8451, 0.511, 0.6651], ["O", 0.8906, 0.3802, 0.7496], ["O", 0.3322, 0.8814, 0.9056], ["O", 0.0051, 0.1971, 0.7441], ["O", 0.816, 0.9322, 0.8855]]}, "structure_after_r2scan": {"lattice_angstrom": [[9.228, 5.328, 0.0], [-9.228, 5.328, 0.0], [0.0, 0.0, 45.484]], "sites_fractional": [["Si", 0.0014, 0.5037, 0.6033], ["Si", 0.1711, 0.8419, 0.6027], ["Si", 0.9963, 0.0026, 0.6049], ["Si", 0.1688, 0.332, 0.6024], ["Si", 0.3305, 0.6666, 0.6034], ["Si", 0.3315, 0.1644, 0.6011], ["Si", 0.495, 0.4958, 0.6024], ["Si", 0.6658, 0.8334, 0.6027], ["Si", 0.5004, 0.0054, 0.6], ["Si", 0.6679, 0.3381, 0.6025], ["Si", 0.8352, 0.6664, 0.603], ["Si", 0.8311, 0.172, 0.6027], ["C", 0.1668, 0.6713, 0.5895], ["C", 0.3337, 0.0017, 0.587], ["C", 0.1644, 0.1644, 0.5889], ["C", 0.3321, 0.5017, 0.5887], ["C", 0.4994, 0.8346, 0.5894], ["C", 0.4978, 0.3321, 0.5883], ["C", 0.666, 0.6664, 0.5893], ["C", 0.8312, 0.0026, 0.5899], ["C", 0.6668, 0.1706, 0.5881], ["C", 0.8357, 0.5019, 0.5884], ["C", 0.0009, 0.8373, 0.5904], ["C", 0.0015, 0.3358, 0.5896], ["Si", 0.1664, 0.6674, 0.5476], ["Si", 0.333, 0.0001, 0.5463], ["Si", 0.1659, 0.1658, 0.5474], ["Si", 0.333, 0.5004, 0.5474], ["Si", 0.4998, 0.833, 0.5474], ["Si", 0.4995, 0.3329, 0.5471], ["Si", 0.6665, 0.6664, 0.5476], ["Si", 0.8331, 0.0004, 0.5478], ["Si", 0.6669, 0.1677, 0.5469], ["Si", 0.834, 0.5003, 0.5473], ["Si", 0.0003, 0.8342, 0.5479], ["Si", 0.0002, 0.3339, 0.5476], ["C", 0.1667, 0.5, 0.5334], ["C", 0.3333, 0.8333, 0.5334], ["C", 0.1667, 1.0, 0.5334], ["C", 0.3333, 0.3333, 0.5334], ["C", 0.5, 0.6667, 0.5334], ["C", 0.5, 0.1667, 0.5334], ["C", 0.6667, 0.5, 0.5334], ["C", 0.8333, 0.8333, 0.5334], ["C", 0.6667, 1.0, 0.5334], ["C", 0.8333, 0.3333, 0.5334], ["C", 0.0, 0.6667, 0.5334], ["C", 0.0, 0.1667, 0.5334], ["Si", 0.1667, 0.5, 0.4918], ["Si", 0.3333, 0.8333, 0.4918], ["Si", 0.1667, 1.0, 0.4918], ["Si", 0.3333, 0.3333, 0.4918], ["Si", 0.5, 0.6667, 0.4918], ["Si", 0.5, 0.1667, 0.4918], ["Si", 0.6667, 0.5, 0.4918], ["Si", 0.8333, 0.8333, 0.4918], ["Si", 0.6667, 1.0, 0.4918], ["Si", 0.8333, 0.3333, 0.4918], ["Si", 0.0, 0.6667, 0.4918], ["Si", 0.0, 0.1667, 0.4918], ["C", 0.1667, 0.6667, 0.4779], ["C", 0.3333, 0.0, 0.4779], ["C", 0.1667, 0.1667, 0.4779], ["C", 0.3333, 0.5, 0.4779], ["C", 0.5, 0.8333, 0.4779], ["C", 0.5, 0.3333, 0.4779], ["C", 0.6667, 0.6667, 0.4779], ["C", 0.8333, 0.0, 0.4779], ["C", 0.6667, 0.1667, 0.4779], ["C", 0.8333, 0.5, 0.4779], ["C", 0.0, 0.8333, 0.4779], ["C", 0.0, 0.3333, 0.4779], ["Si", 0.1667, 0.6667, 0.4364], ["Si", 0.3333, 0.0, 0.4364], ["Si", 0.1667, 0.1667, 0.4364], ["Si", 0.3333, 0.5, 0.4364], ["Si", 0.5, 0.8333, 0.4364], ["Si", 0.5, 0.3333, 0.4364], ["Si", 0.6667, 0.6667, 0.4364], ["Si", 0.8333, 0.0, 0.4364], ["Si", 0.6667, 0.1667, 0.4364], ["Si", 0.8333, 0.5, 0.4364], ["Si", 0.0, 0.8333, 0.4364], ["Si", 0.0, 0.3333, 0.4364], ["C", 1.0, 0.5, 0.4227], ["C", 0.1667, 0.8333, 0.4227], ["C", 0.0, 0.0, 0.4227], ["C", 0.1667, 0.3333, 0.4227], ["C", 0.3333, 0.6667, 0.4227], ["C", 0.3333, 0.1667, 0.4227], ["C", 0.5, 0.5, 0.4227], ["C", 0.6667, 0.8333, 0.4227], ["C", 0.5, 1.0, 0.4227], ["C", 0.6667, 0.3333, 0.4227], ["C", 0.8333, 0.6667, 0.4227], ["C", 0.8333, 0.1667, 0.4227], ["Si", 1.0, 0.5, 0.3811], ["Si", 0.1667, 0.8333, 0.3811], ["Si", 0.0, 0.0, 0.3811], ["Si", 0.1667, 0.3333, 0.3811], ["Si", 0.3333, 0.6667, 0.3811], ["Si", 0.3333, 0.1667, 0.3811], ["Si", 0.5, 0.5, 0.3811], ["Si", 0.6667, 0.8333, 0.3811], ["Si", 0.5, 1.0, 0.3811], ["Si", 0.6667, 0.3333, 0.3811], ["Si", 0.8333, 0.6667, 0.3811], ["Si", 0.8333, 0.1667, 0.3811], ["C", 0.1667, 0.6667, 0.3672], ["C", 0.3333, 0.0, 0.3672], ["C", 0.1667, 0.1667, 0.3672], ["C", 0.3333, 0.5, 0.3672], ["C", 0.5, 0.8333, 0.3672], ["C", 0.5, 0.3333, 0.3672], ["C", 0.6667, 0.6667, 0.3672], ["C", 0.8333, 0.0, 0.3672], ["C", 0.6667, 0.1667, 0.3672], ["C", 0.8333, 0.5, 0.3672], ["C", 0.0, 0.8333, 0.3672], ["C", 0.0, 0.3333, 0.3672], ["H", 0.1667, 0.6667, 0.3437], ["H", 0.3333, 0.0, 0.3437], ["H", 0.1667, 0.1667, 0.3437], ["H", 0.3333, 0.5, 0.3437], ["H", 0.5, 0.8333, 0.3437], ["H", 0.5, 0.3333, 0.3437], ["H", 0.6667, 0.6667, 0.3437], ["H", 0.8333, 0.0, 0.3437], ["H", 0.6667, 0.1667, 0.3437], ["H", 0.8333, 0.5, 0.3437], ["H", 0.0, 0.8333, 0.3437], ["H", 0.0, 0.3333, 0.3437], ["Si", 0.0009, 0.4987, 0.0015], ["Si", 0.1682, 0.8357, 0.9976], ["Si", 0.9994, 0.0013, 0.0002], ["Si", 0.1651, 0.3245, 0.0003], ["Si", 0.3325, 0.661, 0.9994], ["Si", 0.3417, 0.1671, 0.9994], ["Si", 0.501, 0.4947, 0.9987], ["Si", 0.6665, 0.8299, 0.9998], ["Si", 0.5002, 0.0001, 0.0004], ["Si", 0.6682, 0.3342, 0.0015], ["Si", 0.8329, 0.6659, 0.0014], ["Si", 0.8281, 0.1631, 0.9995], ["C", 0.1679, 0.6668, 0.0125], ["C", 0.3325, 0.9971, 0.0139], ["C", 0.1689, 0.1631, 0.0137], ["C", 0.3317, 0.4948, 0.0127], ["C", 0.4988, 0.8296, 0.0132], ["C", 0.5038, 0.3342, 0.0145], ["C", 0.6662, 0.6643, 0.0138], ["C", 0.8322, 0.9985, 0.0137], ["C", 0.6662, 0.1672, 0.0143], ["C", 0.8354, 0.5, 0.0149], ["C", 0.0007, 0.834, 0.0124], ["C", 0.9997, 0.3305, 0.013], ["Si", 0.1675, 0.6674, 0.0549], ["Si", 0.3327, 0.9992, 0.055], ["Si", 0.1672, 0.1659, 0.0552], ["Si", 0.3331, 0.499, 0.0549], ["Si", 0.4993, 0.8322, 0.055], ["Si", 0.5009, 0.3336, 0.0555], ["Si", 0.6663, 0.6661, 0.0552], ["Si", 0.8328, 0.9996, 0.0552], ["Si", 0.6661, 0.1668, 0.0555], ["Si", 0.8333, 0.4998, 0.056], ["Si", 0.0007, 0.8341, 0.0549], ["Si", 0.9999, 0.3326, 0.0552], ["C", 0.1667, 0.5, 0.0691], ["C", 0.3333, 0.8333, 0.0691], ["C", 0.1667, 1.0, 0.0691], ["C", 0.3333, 0.3333, 0.0691], ["C", 0.5, 0.6667, 0.0691], ["C", 0.5, 0.1667, 0.0691], ["C", 0.6667, 0.5, 0.0691], ["C", 0.8333, 0.8333, 0.0691], ["C", 0.6667, 1.0, 0.0691], ["C", 0.8333, 0.3333, 0.0691], ["C", 0.0, 0.6667, 0.0691], ["C", 0.0, 0.1667, 0.0691], ["Si", 0.1667, 0.5, 0.1107], ["Si", 0.3333, 0.8333, 0.1107], ["Si", 0.1667, 1.0, 0.1107], ["Si", 0.3333, 0.3333, 0.1107], ["Si", 0.5, 0.6667, 0.1107], ["Si", 0.5, 0.1667, 0.1107], ["Si", 0.6667, 0.5, 0.1107], ["Si", 0.8333, 0.8333, 0.1107], ["Si", 0.6667, 1.0, 0.1107], ["Si", 0.8333, 0.3333, 0.1107], ["Si", 0.0, 0.6667, 0.1107], ["Si", 0.0, 0.1667, 0.1107], ["C", 0.1667, 0.6667, 0.1246], ["C", 0.3333, 0.0, 0.1246], ["C", 0.1667, 0.1667, 0.1246], ["C", 0.3333, 0.5, 0.1246], ["C", 0.5, 0.8333, 0.1246], ["C", 0.5, 0.3333, 0.1246], ["C", 0.6667, 0.6667, 0.1246], ["C", 0.8333, 0.0, 0.1246], ["C", 0.6667, 0.1667, 0.1246], ["C", 0.8333, 0.5, 0.1246], ["C", 0.0, 0.8333, 0.1246], ["C", 0.0, 0.3333, 0.1246], ["Si", 0.1667, 0.6667, 0.1661], ["Si", 0.3333, 0.0, 0.1661], ["Si", 0.1667, 0.1667, 0.1661], ["Si", 0.3333, 0.5, 0.1661], ["Si", 0.5, 0.8333, 0.1661], ["Si", 0.5, 0.3333, 0.1661], ["Si", 0.6667, 0.6667, 0.1661], ["Si", 0.8333, 0.0, 0.1661], ["Si", 0.6667, 0.1667, 0.1661], ["Si", 0.8333, 0.5, 0.1661], ["Si", 0.0, 0.8333, 0.1661], ["Si", 0.0, 0.3333, 0.1661], ["C", 1.0, 0.5, 0.1798], ["C", 0.1667, 0.8333, 0.1798], ["C", 0.0, 0.0, 0.1798], ["C", 0.1667, 0.3333, 0.1798], ["C", 0.3333, 0.6667, 0.1798], ["C", 0.3333, 0.1667, 0.1798], ["C", 0.5, 0.5, 0.1798], ["C", 0.6667, 0.8333, 0.1798], ["C", 0.5, 1.0, 0.1798], ["C", 0.6667, 0.3333, 0.1798], ["C", 0.8333, 0.6667, 0.1798], ["C", 0.8333, 0.1667, 0.1798], ["Si", 1.0, 0.5, 0.2214], ["Si", 0.1667, 0.8333, 0.2214], ["Si", 0.0, 0.0, 0.2214], ["Si", 0.1667, 0.3333, 0.2214], ["Si", 0.3333, 0.6667, 0.2214], ["Si", 0.3333, 0.1667, 0.2214], ["Si", 0.5, 0.5, 0.2214], ["Si", 0.6667, 0.8333, 0.2214], ["Si", 0.5, 1.0, 0.2214], ["Si", 0.6667, 0.3333, 0.2214], ["Si", 0.8333, 0.6667, 0.2214], ["Si", 0.8333, 0.1667, 0.2214], ["C", 0.1667, 0.6667, 0.2353], ["C", 0.3333, 0.0, 0.2353], ["C", 0.1667, 0.1667, 0.2353], ["C", 0.3333, 0.5, 0.2353], ["C", 0.5, 0.8333, 0.2353], ["C", 0.5, 0.3333, 0.2353], ["C", 0.6667, 0.6667, 0.2353], ["C", 0.8333, 0.0, 0.2353], ["C", 0.6667, 0.1667, 0.2353], ["C", 0.8333, 0.5, 0.2353], ["C", 0.0, 0.8333, 0.2353], ["C", 0.0, 0.3333, 0.2353], ["H", 0.1667, 0.6667, 0.2588], ["H", 0.3333, 0.0, 0.2588], ["H", 0.1667, 0.1667, 0.2588], ["H", 0.3333, 0.5, 0.2588], ["H", 0.5, 0.8333, 0.2588], ["H", 0.5, 0.3333, 0.2588], ["H", 0.6667, 0.6667, 0.2588], ["H", 0.8333, 0.0, 0.2588], ["H", 0.6667, 0.1667, 0.2588], ["H", 0.8333, 0.5, 0.2588], ["H", 0.0, 0.8333, 0.2588], ["H", 0.0, 0.3333, 0.2588], ["O", 0.7314, 0.7548, 0.6931], ["O", 0.7986, 0.2747, 0.9048], ["O", 0.3667, 0.1802, 0.9653], ["Si", 0.357, 0.0101, 0.6574], ["O", 0.1518, 0.9506, 0.7973], ["O", 0.332, 0.9476, 0.7527], ["Mg", 0.5334, 0.2492, 0.7961], ["Si", 0.4052, 0.4819, 0.8899], ["O", 0.3241, 0.6688, 0.6396], ["Mg", 0.5984, 0.8273, 0.8778], ["Mg", 0.127, 0.2702, 0.8802], ["O", 0.5166, 0.0603, 0.7973], ["Mg", 0.137, 0.6816, 0.7232], ["O", 0.3583, 0.8821, 0.6818], ["O", 0.1771, 0.5742, 0.7539], ["O", 0.167, 0.5579, 0.6954], ["Mg", 0.4137, 0.2563, 0.926], ["O", 0.079, 0.4873, 0.9028], ["O", 0.489, 0.0083, 0.6365], ["O", 0.9941, 0.0167, 0.9633], ["Mg", 0.6085, 0.5482, 0.7696], ["O", 0.7, 0.3562, 0.9636], ["O", 0.5019, 0.5714, 0.7289], ["Mg", 0.6054, 0.9666, 0.8204], ["O", 0.6303, 0.4812, 0.6885], ["O", 0.3313, 0.1454, 0.6377], ["O", 0.9818, 0.1593, 0.918], ["O", 0.8556, 0.5292, 0.917], ["O", 0.5037, 0.494, 0.9635], ["Mg", 0.3774, 0.3449, 0.7423], ["O", 0.1747, 0.8363, 0.9614], ["Si", 0.7221, 0.7304, 0.8301], ["O", 0.8105, 0.1534, 0.9642], ["O", 0.1971, 0.1013, 0.7489], ["O", 0.6222, 0.8007, 0.8358], ["Mg", 0.8256, 0.9421, 0.6714], ["Si", 0.916, 0.4347, 0.8964], ["Si", 0.8147, 0.2007, 0.674], ["O", 0.482, 0.8215, 0.7751], ["O", 0.8317, 0.6592, 0.6386], ["O", 0.6583, 0.8239, 0.6396], ["Mg", 0.1687, 0.4702, 0.9376], ["O", 0.8132, 0.1061, 0.8039], ["Mg", 0.0558, 0.3888, 0.723], ["Mg", 0.3152, 0.3964, 0.8163], ["O", 0.4323, 0.1379, 0.6832], ["O", 0.6669, 0.8225, 0.9637], ["O", 0.0521, 0.8068, 0.75], ["Mg", 0.935, 0.7879, 0.7133], ["O", 0.9603, 0.3825, 0.8157], ["Mg", 0.5039, 0.3225, 0.6605], ["O", 0.8205, 0.1841, 0.6383], ["Mg", 0.7299, 0.3923, 0.7302], ["O", 0.624, 0.9822, 0.9136], ["Mg", 0.1899, 0.1079, 0.8245], ["Mg", 0.3787, 0.626, 0.7588], ["O", 0.7394, 0.6983, 0.7962], ["Mg", 0.8148, 0.1637, 0.7602], ["Si", 0.4849, 0.969, 0.7672], ["Mg", 0.1384, 0.4479, 0.6613], ["Si", 0.0933, 0.1352, 0.726], ["O", 0.4918, 0.4834, 0.638], ["Mg", 0.1622, 0.7008, 0.6655], ["O", 0.1979, 0.1136, 0.9222], ["Mg", 0.3493, 0.8379, 0.9464], ["O", 0.6719, 0.3503, 0.6378], ["Si", 0.9564, 0.9286, 0.8712], ["O", 0.9975, 0.6738, 0.6921], ["Mg", 0.659, 0.6442, 0.6545], ["Mg", 0.5407, 0.0593, 0.7036], ["Mg", 0.4961, 0.8433, 0.6577], ["Si", 0.9552, 0.2238, 0.822], ["Mg", 0.5133, 0.6538, 0.9437], ["O", 0.5052, 0.0035, 0.965], ["O", 0.9413, 0.596, 0.8074], ["O", 0.9867, 0.0112, 0.6409], ["Si", 0.8442, 0.5094, 0.9526], ["O", 0.3301, 0.6528, 0.9617], ["O", 0.3219, 0.4437, 0.8585], ["O", 0.5033, 0.4032, 0.893], ["O", 0.9435, 0.218, 0.8574], ["Si", 0.4933, 0.0035, 0.8954], ["O", 0.3972, 0.4744, 0.7791], ["Mg", 0.9529, 0.7733, 0.795], ["O", 0.4987, 0.6515, 0.9008], ["O", 0.5564, 0.3436, 0.7572], ["Si", 0.1886, 0.9547, 0.7627], ["O", 0.7647, 0.3055, 0.69], ["O", 0.5441, 0.9818, 0.8628], ["O", 0.1017, 0.0779, 0.8638], ["O", 0.2241, 0.2733, 0.7086], ["O", 0.1503, 0.3022, 0.9633], ["O", 0.2737, 0.3972, 0.9134], ["O", 0.9819, 0.2536, 0.6835], ["O", 0.6925, 0.3554, 0.8257], ["Si", 0.0967, 0.1561, 0.9407], ["Si", 0.6478, 0.6043, 0.712], ["Mg", 0.8132, 0.1163, 0.8884], ["O", 0.9865, 0.4996, 0.9641], ["Mg", 0.124, 0.1718, 0.6668], ["O", 0.6982, 0.0307, 0.6835], ["O", 0.0114, 0.5139, 0.6398], ["O", 0.0066, 0.0019, 0.7028], ["O", 0.8982, 0.8435, 0.8385], ["O", 0.8371, 0.6469, 0.965], ["Mg", 0.1606, 0.9129, 0.9197], ["Mg", 0.8232, 0.6305, 0.883], ["Mg", 0.7968, 0.9914, 0.9409], ["O", 0.5111, 0.153, 0.9079], ["O", 0.6799, 0.595, 0.8523], ["O", 0.1087, 0.2394, 0.8127], ["O", 0.3944, 0.2628, 0.8231], ["O", 0.987, 0.8222, 0.8923], ["O", 0.7639, 0.6125, 0.7364], ["O", 0.6114, 0.0656, 0.7433], ["Mg", 0.0135, 0.5024, 0.7785], ["O", 0.8934, 0.4976, 0.8642], ["O", 0.2018, 0.8713, 0.6395], ["Si", 0.8643, 0.4557, 0.8284], ["O", 0.1783, 0.3256, 0.6379], ["Mg", 0.5476, 0.3731, 0.8522], ["Mg", 0.6574, 0.1679, 0.94], ["Mg", 0.8415, 0.5062, 0.6644], ["O", 0.8806, 0.3686, 0.7497], ["O", 0.3297, 0.8801, 0.9059], ["O", 0.9954, 0.1852, 0.7436], ["O", 0.8138, 0.9271, 0.8851]]}, "definitions": "The barrier for holes is the channel's valence edge less the insulator's, and that for electrons is the insulator's conduction edge less the channel's. By our own rule, the glass's valence edge passes over one filled level for every 20 anions, which in oxides usually puts it 0.2 to 0.7 eV under the highest, and with nitrogen can put it further. Its conduction edge passes over up to as many empty levels that are spread over fewer than ten atoms.", "run_times": ["r²SCAN and HSE06 on the channel's crystal (8 atoms): 8 s on 16 vCPUs (Intel Xeon).", "melt, quench and vibrations of the glass with PET-MAD, 6 runs (124 atoms): 2,793 to 3,827 s each on 4 vCPUs (AMD EPYC).", "r²SCAN relaxation of the glass in the DFT code, 6 runs (124 atoms): 147 to 289 s each on 16 vCPUs (AMD EPYC, Intel Xeon).", "levels of the glass in the DFT code, once with HSE06 and twice with dielectric-dependent PBE0, 6 runs (124 atoms): 283 to 440 s each on 16 vCPUs (AMD EPYC, Intel Xeon).", "melt and quench of the insulator on the channel with PET-MAD, 10 runs (295 atoms): 744 to 2,264 s each on 16 vCPUs (AMD EPYC, Intel Xeon).", "r²SCAN relaxation of the stack in the DFT code, 10 runs (391 atoms): 143 to 557 s each on 16 vCPUs (AMD EPYC, Intel Xeon)."]}